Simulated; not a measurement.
{"formula": "BaVO3", "space_group": "P1", "property": "vacancy", "of": {"defect": "V vacancy", "charge": 0}, "method": {"name": "r²SCAN+U (U = 1 eV on V) supercell, relaxed in a fixed cell", "program": "dft", "known_error": ""}, "notes": ["Only the neutral defect was calculated, though in a crystal with a gap a charged one may cost less.", "An element's sites are numbered in the order in which the structure lists them.", "The remaining notes are on the crystal's structure and ground state.", "In our tests on oxides, the gap in r²SCAN with a U missed measured ones by 0.5 eV on average, and was about as often too wide as too narrow.", "r²SCAN+U can choose the wrong magnetic order, or give one to a crystal that really has none.", "With a U, an order of the d orbitals can distort a crystal far more than it really does."], "caution": "Some of these results are doubtful; see the notes after them.", "values": {"formation_energy_with_its_atom_put_in_its_element_eV": null, "element_as": null, "change_of_net_moment_muB": null}, "structure": {"cell": {"a": 5.679, "b": 5.693, "c": 11.625, "alpha": 89.04, "beta": 89.88, "gamma": 60.17}, "sites": [["Ba", "1a", 0, 0, 0], ["Ba", "1a", 0.017, 0.9944, 0.3892], ["Ba", "1a", 0.3292, 0.3336, 0.7924], ["Ba", "1a", 0.6634, 0.6662, 0.5864], ["Ba", "1a", 0.6816, 0.6683, 0.1974], ["V", "1a", 0.0009, 0.9956, 0.7034], ["V", "1a", 0.3218, 0.3363, 0.5157], ["V", "1a", 0.3272, 0.332, 0.0689], ["V", "1a", 0.3725, 0.3291, 0.292], ["V", "1a", 0.6631, 0.6657, 0.8875], ["O", "1a", 0.0514, 0.4766, 0.3988], ["O", "1a", 0.1542, 0.1665, 0.5981], ["O", "1a", 0.1637, 0.6668, 0.596], ["O", "1a", 0.1881, 0.6303, 0.1944], ["O", "1a", 0.1985, 0.186, 0.1873], ["O", "1a", 0.3272, 0.8357, 0.7931], ["O", "1a", 0.4858, 0.0326, 0.39], ["O", "1a", 0.4935, 0.4914, 0.9963], ["O", "1a", 0.4949, 0.4861, 0.3892], ["O", "1a", 0.4972, 0.9987, 0.9884], ["O", "1a", 0.6475, 0.1753, 0.5876], ["O", "1a", 0.6521, 0.1781, 0.1955], ["O", "1a", 0.8286, 0.334, 0.792], ["O", "1a", 0.8334, 0.8476, 0.7839], ["O", "1a", 0.9962, 0.5007, 0.9869]], "relaxed_in": "r²SCAN+U (U = 1 eV on V)", "starting_structure": "a calculated one from the Materials Project"}, "ground_state": {"method": "r²SCAN+U", "program": "dft", "energy_above_hull_meV_per_atom": 63, "magnetic_order": "antiferromagnetic"}, "notes_on_the_results": {"notes": ["Those differ slightly, which adds to the error of any difference between the runs, and can by itself fail a check.", "Its energy isn't settled. With the atom put back, the supercell doesn't return to the crystal's state, but stays 0.47 eV above it. It changes the moments of atoms over 5.4 Å away by up to 0.6 μB, so the supercell has left the crystal's magnetic state. In a supercell of 100 atoms that repeats every 11.4 Å, the calculation gave 2.71 eV for the vacancy on V4, against V's fitted energy. Relaxed again without the vacancy, the supercell stays 0.47 eV above the undistorted crystal, so the vacancy is set against the undistorted one, with only 0.05 eV taken off for that. The cell's net moment changed by 1.00 μB. A lone vacancy's energy in this crystal may be very different, so nothing here counts as a value. A learned potential (PET-OMat) gave DFT its first guess. Five further starting structures for DFT, on one of the sites, had a new bond or two between the vacancy's anions, or one anion moved into the empty site. Those gave no clearly lower form.", "The remaining notes are on the crystal's structure and ground state.", "The crystal's relaxation began in space group P-3m1 with 25 atoms in the primitive cell, and didn't keep that symmetry.", "The lowest calculated mixture of competing phases rests on the fitted energy of V, with which that metal's compounds are usually off by 0.1 eV for each of its atoms, and seldom by over 0.3. Alloys and other metal-rich compounds of V are left out in r²SCAN+U, and one of them might lower the mixture."]}, "run_times": {"this_property": ["The learned potential PET-OMat, relaxations of a supercell with a vacancy (99 atoms, 5 defect positions): 4.3 min on 16 vCPUs (AMD EPYC).", "r²SCAN+U relaxation in a fixed cell, 35 runs (8 k-points, spin-polarised): from 3.0 min (99 atoms, 9 steps) to 30 min (99 atoms, 30 steps) on 16 vCPUs, summing to 9.1 h.", "r²SCAN+U single point, 5 runs (spin-polarised): from 25 s (50 atoms, 16 k-points) to 11 min (99 atoms, 48 k-points) on 16 vCPUs, summing to 32 min.", "r²SCAN+U relaxation in a fixed cell (99 atoms, 8 k-points, spin-polarised, 31 steps): 2.4 h on 16 vCPUs (Intel Xeon).", "r²SCAN+U single point (100 atoms, 48 k-points, spin-polarised): 35 min on 32 vCPUs (Intel Xeon).", "Together these used 212 vCPU-hours.", "Its runs, timed or not, include those on the perfect crystal, but not any shared ones behind its element's energy."]}}